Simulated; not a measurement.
{"formula": "Ta3Ir4Ga", "space_group": "Pmmm", "property": "plasma frequency and Fermi velocity", "method": {"name": "r²SCAN", "program": "The DFT code and BoltzTraP2 26.3.1", "known_error": "In our tests on 28 metals, its plasma frequencies missed the measured ones by 13% in the median and were mostly too high, most of all in the magnets Fe and FeSn, at 1.7 and 2.6 times the measured."}, "notes": ["BoltzTraP2 interpolated the bands from 737 irreducible k-points. The sums over the Fermi surface are at 300 K, without spin–orbit coupling. The plasma frequency is Drude's, unscreened. All electrons are taken to have one mean free path λ, which isn't calculated. Correlations that make electrons heavier are left out."], "structure": {"cell": {"a": 2.859, "b": 3.755, "c": 11.525}, "sites": [["Ta", "1a", 0, 0, 0], ["Ta", "2q", 0, 0, 0.2558], ["Ir", "2t", 0.5, 0.5, 0.1253], ["Ir", "2t", 0.5, 0.5, 0.3797], ["Ga", "1c", 0, 0, 0.5]], "relaxed_in": "r²SCAN", "starting_structure": "a calculated one from the Alexandria database"}, "values": {"plasma_frequency_eV": 5.87, "rms_fermi_velocity_1e5_m_per_s": 5.86, "resistivity_times_mean_free_path_1e-16_ohm_m2": 9.11, "lowest_plasma_frequency_eV": 2.78, "highest_plasma_frequency_eV": 7.37, "resistivity_times_mean_free_path_along_best_axis_1e-16_ohm_m2": 5.7, "resistivity_times_mean_free_path_along_worst_axis_1e-16_ohm_m2": 33.9}, "ground_state": {"method": "r²SCAN", "program": "dft", "energy_above_hull_meV_per_atom": 70, "magnetic_order": "none"}, "notes_on_the_results": {"notes": ["The plasma frequency is 7.37 eV along a, 6.43 along b and 2.78 along c, with a root mean square of 5.87. On their own k-mesh, these sums have 0.59 states per eV and atom at the Fermi level.", "The resistivity times λ is 5.70 × 10⁻¹⁶ Ω m² along a, 8.06 along b and 33.9 along c, with a harmonic mean of 9.11."]}, "run_times": {"this_property": ["r²SCAN single point with band energies (8 atoms, 378 k-points, bands at 118 k-points): 39 s on 4 vCPUs (Intel Xeon).", "r²SCAN single point with band energies, 4 runs (8 atoms, 378 k-points): from 8 s (bands at 285 k-points) to 15 s (bands at 737 k-points) on 16 vCPUs (AMD EPYC), summing to 44 s.", "BoltzTraP2, band interpolation and Boltzmann transport, 3 runs (8 atoms, 9 bands): from 10 s (118 irreducible k-points) to 15 s (285 irreducible k-points) on 4 vCPUs (AMD EPYC), summing to 39 s.", "Together these used 17 vCPU-minutes."]}}